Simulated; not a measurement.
{"formula": "YSc2MgO", "space_group": "P4/mmm", "property": "electric field gradients and quadrupole couplings", "method": {"name": "r²SCAN", "program": "dft", "known_error": "In our tests on 74 crystals, 83 quadrupole couplings of various elements lay typically 10% from the measured ones, and within 25% four times in five, though small ones can be far off."}, "notes": ["The gradients are for atoms at rest. Vzz is the tensor's principal value of largest size. A coupling is the size of eQVzz/h, for the isotope's tabulated quadrupole moment Q (Stone, IAEA, INDC(NDS)-0833, 2021)."], "caution": "Some of these results are doubtful; see the notes after them.", "structure": {"cell": {"a": 4.52, "c": 4.777}, "sites": [["Y", "1a", 0, 0, 0], ["Sc", "2e", 0, 0.5, 0.5], ["Mg", "1c", 0.5, 0.5, 0], ["O", "1b", 0, 0, 0.5]], "relaxed_in": "r²SCAN", "starting_structure": "a calculated one from the Alexandria database"}, "values": {"sites": {"Y": {"Vzz_1e21_V_per_m2": -0.67, "asymmetry": 0.0}, "Sc": {"Vzz_1e21_V_per_m2": -1.42, "asymmetry": 0.13, "Vzz_axis": "at right angles to c (towards a neighbouring O)", "isotope": "45Sc", "quadrupole_coupling_size_MHz": 7.58, "highest_NQR_line_MHz": 1.62}, "Mg": {"Vzz_1e21_V_per_m2": 0.13, "asymmetry": 0.0, "isotope": "25Mg", "quadrupole_coupling_size_MHz": 0.626, "highest_NQR_line_MHz": 0.188}, "O": {"Vzz_1e21_V_per_m2": -0.82, "asymmetry": 0.0, "isotope": "17O", "quadrupole_coupling_size_MHz": 0.511, "highest_NQR_line_MHz": 0.153}}}, "ground_state": {"method": "r²SCAN", "program": "dft", "energy_above_hull_meV_per_atom": 35, "magnetic_order": "none"}, "notes_on_the_results": {"notes": ["Among the atoms of Sc, Vzz lies along 2 different directions.", "At Y, Mg and O, a coarser mesh of k-points may change the gradient by up to a quarter, or by 0.04 × 10²¹ V/m² where it is small."]}, "run_times": {"this_property": ["r²SCAN single point with electric field gradients, 2 runs (5 atoms): 14 s (1,764 k-points) and 25 s (3,888 k-points) on 4 vCPUs (AMD EPYC)."]}}